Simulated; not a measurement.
{"material": "amorphous Hf₀.₇Nb₀.₃O₁.₅₆N₀.₃₉ on SiGe₃", "family": "amorphous insulators on silicon, germanium and other cubic channels", "design": {"channel": "SiGe3", "host": "Hf", "guest": "Nb", "share": 0.3, "nitrogen": 0.2}, "what": "one cell of amorphous Hf₀.₇Nb₀.₃O₁.₅₆N₀.₃₉", "formula": "Hf24Nb10N14O52", "method": "Quenched from the melt with the learned potential PET-MAD, which also gave the vibrations, and relaxed with its cell in r²SCAN (our DFT code). The gap with vibrations is from one snapshot, so its difference from the gap at rest is noisy. A gap is at Γ. It passes over one filled level for every 20 anions, and up to as many empty ones that are spread over fewer than ten atoms. The optical permittivity is from r²SCAN in VASP.", "check_against_measurements": {"summary": "This method failed its check, against internal photoemission from one group on 12 channels and photoemission from seven groups on silicon. Between channels, a change in the insulator's conduction edge over the channel's valence edge was 0.68 eV off (root mean square), where 0.5 was allowed and predicting no change gives 0.70. A change of insulator was 0.69 eV off for electrons, against 0.64, and 0.87 for holes, against 0.92. Without silica, both were about twice as far off as predicting no change. Against internal photoemission, the conduction edges of insulators other than silica lay 0.5 eV too low on silicon, on average, and 0.5 eV too high on germanium. Barriers for holes were 0.7 eV too high on average, and Al₂O₃'s and HfO₂'s on silicon 0.9 to 2.3 eV too high. Nine of the alloy channels weren't compared, SiGe among them. The channel's gap, which the barrier for electrons subtracts, is unchecked, as are the density, the permittivity and the bonds.", "properties": {}}, "caveats": ["By our own rule, a cell is partly crystallised if its cations' strongest Bragg peak is over half a perfect crystal's. Glassy ones have 0.15 to 0.4 of it, and some lie between.", "The hybrid's gaps of these glasses can miss those of real films by about 2 eV either way. Silica's is 9.9 eV against a measured 8.9 (Afanas'ev and Stesmans, 2000)."], "quench_ps": 14.1, "partly_crystallised": false, "density_g_cm3": 7.998, "optical_permittivity_zz": 5.068, "gap_ev": {"r2scan": 3.044, "hse06": 3.837, "dielectric_dependent_pbe0": 4.167, "dielectric_dependent_pbe0_with_vibrations": 4.1}, "cations": {"Hf": {"anions_around": 6.417, "median_bond_angstrom": 2.134}, "Nb": {"anions_around": 5.5, "median_bond_angstrom": 1.976}}, "largest_force_left_ev_angstrom": 0.026, "structure_from_learned_potential": {"lattice_angstrom": [[10.885, 0.0, 0.0], [0.0, 10.885, 0.0], [0.0, 0.0, 10.885]], "sites_fractional": [["O", 0.6909, 0.494, 0.8279], ["Hf", 0.7736, 0.9857, 0.6036], ["Hf", 0.6122, 0.715, 0.1923], ["O", 0.409, 0.2966, 0.0241], ["Hf", 0.6345, 0.7533, 0.4706], ["N", 0.7242, 0.0257, 0.7771], ["O", 0.8626, 0.3394, 0.9158], ["Hf", 0.5589, 0.2417, 0.1292], ["O", 0.2676, 0.7976, 0.4999], ["O", 0.5882, 0.9076, 0.5747], ["Hf", 0.3983, 0.8931, 0.5882], ["O", 0.8689, 0.921, 0.9872], ["O", 0.0405, 0.6719, 0.2401], ["O", 0.1656, 0.318, 0.0798], ["N", 0.307, 0.8475, 0.751], ["Hf", 0.9091, 0.5685, 0.3627], ["O", 0.9479, 0.2135, 0.3578], ["O", 0.7807, 0.6392, 0.4999], ["Hf", 0.0461, 0.0787, 0.2507], ["O", 0.2324, 0.0254, 0.2268], ["O", 0.1003, 0.0423, 0.4323], ["Hf", 0.599, 0.04, 0.3943], ["O", 0.7464, 0.9294, 0.4243], ["O", 0.103, 0.3841, 0.8338], ["O", 0.245, 0.0551, 0.6133], ["N", 0.4081, 0.6119, 0.8049], ["O", 0.1995, 0.2433, 0.3047], ["O", 0.2731, 0.7671, 0.2552], ["O", 0.0685, 0.7117, 0.769], ["Hf", 0.7763, 0.0309, 0.1181], ["Nb", 0.1236, 0.3932, 0.255], ["Nb", 0.4288, 0.5172, 0.2793], ["O", 0.8138, 0.4046, 0.3957], ["O", 0.7297, 0.8568, 0.1538], ["O", 0.0653, 0.4511, 0.4145], ["O", 0.6218, 0.1548, 0.5358], ["Nb", 0.8203, 0.2865, 0.2418], ["O", 0.708, 0.3756, 0.1236], ["Hf", 0.2873, 0.0437, 0.8037], ["O", 0.794, 0.6546, 0.2455], ["O", 0.9464, 0.1229, 0.8642], ["O", 0.3731, 0.3742, 0.7367], ["O", 0.3741, 0.0325, 0.9652], ["Nb", 0.2476, 0.7033, 0.8136], ["Hf", 0.2922, 0.3874, 0.9055], ["O", 0.214, 0.5463, 0.9673], ["O", 0.4869, 0.8346, 0.1091], ["Hf", 0.9042, 0.7648, 0.1287], ["Hf", 0.7909, 0.2077, 0.7894], ["O", 0.9561, 0.4313, 0.2032], ["Hf", 0.0505, 0.033, 0.6102], ["Nb", 0.5772, 0.0307, 0.8617], ["O", 0.0974, 0.274, 0.5895], ["Hf", 0.385, 0.9171, 0.2421], ["N", 0.2371, 0.5215, 0.2439], ["N", 0.6463, 0.113, 0.0079], ["Nb", 0.0313, 0.9572, 0.9457], ["Nb", 0.4141, 0.5458, 0.6339], ["N", 0.5601, 0.4485, 0.5985], ["N", 0.8896, 0.134, 0.6122], ["N", 0.911, 0.1879, 0.1275], ["N", 0.946, 0.4821, 0.6346], ["Nb", 0.9502, 0.7146, 0.6457], ["Hf", 0.742, 0.5124, 0.6593], ["O", 0.8055, 0.6813, 0.7261], ["O", 0.5565, 0.8601, 0.8718], ["Hf", 0.2867, 0.1488, 0.0792], ["O", 0.7711, 0.3281, 0.6457], ["Hf", 0.1965, 0.6677, 0.4026], ["Hf", 0.7727, 0.5001, 0.987], ["O", 0.6486, 0.6438, 0.0205], ["Hf", 0.4867, 0.7144, 0.9551], ["Hf", 0.9171, 0.3014, 0.5219], ["Hf", 0.2753, 0.1323, 0.4429], ["O", 0.1083, 0.9756, 0.7883], ["N", 0.4472, 0.5979, 0.132], ["N", 0.4081, 0.0064, 0.4203], ["O", 0.2222, 0.5633, 0.6614], ["Hf", 0.1989, 0.6671, 0.1079], ["O", 0.4853, 0.3589, 0.2639], ["N", 0.9336, 0.8853, 0.6153], ["Nb", 0.1037, 0.4297, 0.669], ["N", 0.6941, 0.1553, 0.2618], ["N", 0.1048, 0.0732, 0.0455], ["O", 0.2282, 0.2044, 0.8856], ["O", 0.9394, 0.9421, 0.2208], ["Hf", 0.0213, 0.2512, 0.9708], ["O", 0.4517, 0.0556, 0.7211], ["O", 0.4464, 0.1051, 0.1901], ["O", 0.5952, 0.2316, 0.7883], ["O", 0.3004, 0.7614, 0.9772], ["O", 0.5666, 0.6171, 0.3515], ["O", 0.4946, 0.7035, 0.5851], ["O", 0.8982, 0.6241, 0.0106], ["Nb", 0.5232, 0.2761, 0.6321], ["O", 0.0756, 0.805, 0.0342], ["O", 0.5505, 0.8482, 0.329], ["O", 0.0233, 0.6773, 0.4803], ["O", 0.3411, 0.5542, 0.4584], ["O", 0.3873, 0.2514, 0.5269]]}, "structure_after_r2scan": {"lattice_angstrom": [[10.963, 0.132, 0.093], [0.132, 10.683, 0.0], [0.093, 0.0, 11.065]], "sites_fractional": [["O", 0.6953, 0.5027, 0.83], ["Hf", 0.7818, 0.9787, 0.6025], ["Hf", 0.613, 0.7173, 0.1902], ["O", 0.4057, 0.294, 0.0213], ["Hf", 0.633, 0.7534, 0.4637], ["N", 0.7252, 0.0237, 0.7717], ["O", 0.8622, 0.3381, 0.916], ["Hf", 0.5544, 0.2425, 0.1259], ["O", 0.2589, 0.8042, 0.4987], ["O", 0.5823, 0.9111, 0.5678], ["Hf", 0.3919, 0.8955, 0.5779], ["O", 0.8762, 0.9161, 0.991], ["O", 0.0402, 0.6699, 0.2464], ["O", 0.1597, 0.3143, 0.0828], ["N", 0.3126, 0.8498, 0.7461], ["Hf", 0.9061, 0.5695, 0.3661], ["O", 0.9328, 0.1997, 0.3609], ["O", 0.7743, 0.6353, 0.5018], ["Hf", 0.0451, 0.0738, 0.2529], ["O", 0.2304, 0.022, 0.218], ["O", 0.1061, 0.0442, 0.432], ["Hf", 0.6006, 0.0433, 0.4001], ["O", 0.7471, 0.925, 0.4274], ["O", 0.1, 0.3851, 0.838], ["O", 0.2519, 0.0539, 0.6114], ["N", 0.416, 0.6163, 0.7964], ["O", 0.1907, 0.2427, 0.3071], ["O", 0.2743, 0.7715, 0.2559], ["O", 0.0728, 0.7181, 0.7766], ["Hf", 0.7769, 0.0314, 0.1145], ["Nb", 0.1178, 0.3943, 0.2511], ["Nb", 0.4232, 0.5187, 0.2784], ["O", 0.811, 0.4031, 0.3979], ["O", 0.7311, 0.8559, 0.1493], ["O", 0.0516, 0.4349, 0.4126], ["O", 0.6242, 0.1608, 0.5385], ["Nb", 0.8138, 0.2855, 0.246], ["O", 0.704, 0.3751, 0.1252], ["Hf", 0.2906, 0.0458, 0.8002], ["O", 0.792, 0.6605, 0.2538], ["O", 0.9428, 0.1176, 0.8703], ["O", 0.3712, 0.3653, 0.7436], ["O", 0.375, 0.0284, 0.9571], ["Nb", 0.2525, 0.7061, 0.8133], ["Hf", 0.2892, 0.3819, 0.906], ["O", 0.221, 0.5486, 0.9637], ["O", 0.4869, 0.8345, 0.1085], ["Hf", 0.9093, 0.7619, 0.1328], ["Hf", 0.7962, 0.2059, 0.786], ["O", 0.9487, 0.4312, 0.2057], ["Hf", 0.0575, 0.0274, 0.6078], ["Nb", 0.5802, 0.0347, 0.8596], ["O", 0.1012, 0.2705, 0.5901], ["Hf", 0.3877, 0.9235, 0.2432], ["N", 0.2332, 0.5207, 0.2473], ["N", 0.6471, 0.1123, 0.0047], ["Nb", 0.0362, 0.9498, 0.9439], ["Nb", 0.4148, 0.5506, 0.6313], ["N", 0.5609, 0.448, 0.608], ["N", 0.8949, 0.1287, 0.6136], ["N", 0.9099, 0.187, 0.1315], ["N", 0.9539, 0.49, 0.6412], ["Nb", 0.9588, 0.709, 0.6521], ["Hf", 0.7421, 0.5158, 0.6632], ["O", 0.8082, 0.6914, 0.722], ["O", 0.5605, 0.8601, 0.8699], ["Hf", 0.2847, 0.142, 0.0736], ["O", 0.7863, 0.3337, 0.6475], ["Hf", 0.1928, 0.6742, 0.3982], ["Hf", 0.7721, 0.4972, 0.9883], ["O", 0.6423, 0.6377, 0.0257], ["Hf", 0.4894, 0.7166, 0.9525], ["Hf", 0.9231, 0.2998, 0.5178], ["Hf", 0.2733, 0.1465, 0.4489], ["O", 0.1119, 0.9822, 0.788], ["N", 0.4328, 0.5968, 0.13], ["N", 0.4075, 0.0177, 0.416], ["O", 0.2252, 0.5615, 0.6692], ["Hf", 0.2139, 0.6673, 0.1085], ["O", 0.4799, 0.3555, 0.263], ["N", 0.9445, 0.881, 0.6097], ["Nb", 0.1071, 0.4274, 0.6751], ["N", 0.6884, 0.1519, 0.2568], ["N", 0.1021, 0.0657, 0.0449], ["O", 0.2215, 0.2014, 0.8902], ["O", 0.9399, 0.9377, 0.225], ["Hf", 0.0177, 0.2468, 0.9731], ["O", 0.4548, 0.0773, 0.7244], ["O", 0.4414, 0.1037, 0.1791], ["O", 0.6054, 0.2387, 0.7897], ["O", 0.305, 0.7652, 0.9716], ["O", 0.5617, 0.6176, 0.3442], ["O", 0.4878, 0.707, 0.5725], ["O", 0.8936, 0.6209, 0.0163], ["Nb", 0.5179, 0.2727, 0.6409], ["O", 0.0814, 0.7954, 0.0379], ["O", 0.5535, 0.8547, 0.3256], ["O", 0.0233, 0.6712, 0.4826], ["O", 0.335, 0.5578, 0.4559], ["O", 0.3851, 0.2619, 0.5309]]}, "run_times": ["r²SCAN and HSE06 on the channel's crystal in our DFT code (8 atoms): 227 s on 16 vCPUs (AMD EPYC).", "melt, quench and vibrations of the glass with PET-MAD, 6 runs (100 atoms): 852 to 2,712 s each on 4 vCPUs (AMD EPYC, Intel Xeon).", "r²SCAN relaxation of the glass in our DFT code, 6 runs (100 atoms): 165 to 1,984 s each on 16 vCPUs (AMD EPYC, Intel Xeon).", "levels of the glass in our DFT code, once with HSE06 and twice with dielectric-dependent PBE0, 6 runs (100 atoms): 348 to 822 s each on 16 vCPUs (AMD EPYC, Intel Xeon).", "melt and quench of the insulator on the channel with PET-MAD, 10 runs (221 atoms): 824 to 1,153 s each on 16 vCPUs (AMD EPYC, Intel Xeon).", "r²SCAN relaxation of the stack in our DFT code, 10 runs (221 atoms): 248 to 1,446 s each on 16 vCPUs (AMD EPYC, Intel Xeon)."]}